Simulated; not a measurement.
{"formula": "VMo4Rh5", "space_group": "Pmmm", "property": "relaxed structure and formation energy", "method": {"name": "r²SCAN", "program": "dft", "known_error": "On alloys and other crystals with few anions or none in our tests, it missed measured formation enthalpies by 0.05 eV per atom and volumes by 1.5% on average. Its competing phases and elements may have used any of our builds. Put on one zero, their energies agreed within 0.13 meV per atom in nine of ten, but about one magnetic run in fifty ended in another state."}, "notes": ["A learned potential took the relaxation's first steps, and DFT finished it. No distortion of lower symmetry was looked for, except any that an order of spins or orbitals brings, so the crystal may be unstable against one.", "The hull is built from a list of measured and predicted phases of these elements, in the same method. Most of those were relaxed by a learned potential and then loosely by DFT, which in a few left the potential's cell as it was.", "In our tests the cohesive energies of 22 transition metals missed by 0.4 eV per atom on average, and a compound carries its elements' errors in proportion.", "The states at the Fermi level are averaged over about 0.1 eV.", "A label such as Mo1 counts that element's sites, in the structure's order.", "The formation energy is relative to bcc V, bcc Mo and fcc Rh.", "Our list of phases has no other structure of this formula, so none was compared."], "structure": {"cell": {"a": 2.724, "b": 3.858, "c": 13.591}, "sites": [["V", "1a", 0, 0, 0], ["Mo", "2q", 0, 0, 0.1972], ["Mo", "2q", 0, 0, 0.3982], ["Rh", "1h", 0.5, 0.5, 0.5], ["Rh", "2t", 0.5, 0.5, 0.0977], ["Rh", "2t", 0.5, 0.5, 0.2992]], "relaxed_in": "r²SCAN", "before_relaxation": {"source": "a calculated one from the Alexandria database", "space_group": "Pmmm", "cell": {"a": 2.744, "b": 3.9, "c": 13.675}, "sites": [["V", "1a", 0, 0, 0], ["Mo", "2q", 0, 0, 0.1971], ["Mo", "2q", 0, 0, 0.3977], ["Rh", "1h", 0.5, 0.5, 0.5], ["Rh", "2t", 0.5, 0.5, 0.0977], ["Rh", "2t", 0.5, 0.5, 0.2993]]}}, "values": {"formation_energy_eV_per_atom": -0.223, "energy_above_hull_meV_per_atom": 24, "cohesive_energy_eV_per_atom": 5.66, "band_gap_eV": 0.0, "states_at_fermi_level_per_eV_per_atom": 0.61, "unenhanced_sommerfeld_coefficient_mJ_per_K2_per_mol_of_atoms": 1.44, "density_g_per_cm3": 11.04, "volume_Å3_per_atom": 14.28, "magnetic_order": "none", "dimensions_of_bonding": 3, "is_polar": false, "nearest_neighbours_Å": {"Rh–Rh": 2.66, "V–Mo": 2.68, "Mo–Rh": 2.72}, "neighbours": {"V": "2 Mo at 2.68 Å, 8 Rh at 2.71 Å and 2 V at 2.72 Å [cuboctahedron]", "Mo1": "1 V at 2.68 Å, 8 Rh (4 at 2.72 and 4 at 2.74 Å) and 3 Mo (2 at 2.72 and 1 at 2.73 Å) [cuboctahedron]", "Mo2": "8 Rh (4 at 2.72 and 4 at 2.74 Å) and 4 Mo (2 at 2.72, 1 at 2.73 and 1 at 2.77 Å) [cuboctahedron]", "Rh1": "4 Rh (2 at 2.72 and 2 at 2.73 Å) and 8 Mo at 2.74 Å [cuboctahedron]", "Rh2": "4 Rh (1 at 2.66, 2 at 2.72 and 1 at 2.74 Å), 4 V at 2.71 Å and 4 Mo at 2.72 Å [cuboctahedron]", "Rh3": "8 Mo (4 at 2.72 and 4 at 2.74 Å) and 4 Rh (2 at 2.72, 1 at 2.73 and 1 at 2.74 Å) [cuboctahedron]"}, "lowest_mixture_of_other_formulas": [{"formula": "VRh3", "space_group": "P6_3/mmc", "share_of_atoms": 0.4, "formation_energy_eV_per_atom": -0.424, "structure_is_from": "the Materials Project"}, {"formula": "MoRh2", "space_group": "Pnma", "share_of_atoms": 0.3, "formation_energy_eV_per_atom": -0.256, "structure_is_from": "Alexandria"}, {"formula": "Mo", "share_of_atoms": 0.3}], "energy_above_that_mixture_meV_per_atom": 24}, "notes_on_the_results": {"notes": ["The VRh₃ in the mixture lies 9 meV per atom below a measured form, which is in space group Pm-3m (COD 1523066).", "No lower state came from starting with parallel or opposed spins. The first, coarse run had moments, which died in the relaxation."]}, "run_times": {"relaxation_and_ground_state": ["The learned potential PET-OMat, first guess at the structure, which DFT may not use (10 atoms): 9 s on 4 vCPUs (AMD EPYC).", "r²SCAN single point, 7 runs (10 atoms): from 12 s (224 k-points, light settings) to 25 s (630 k-points) on 4 vCPUs (AMD EPYC), summing to 2.1 min.", "r²SCAN single point, 4 runs (20 atoms, spin-polarised, light settings): from 16 s (120 k-points) to 38 s (112 k-points) on 16 vCPUs (AMD EPYC), summing to 98 s.", "r²SCAN relaxation, 3 runs (10 atoms): from 12 s (252 k-points, spin-polarised, 5 steps) to 15 s (630 k-points, 4 steps) on 16 vCPUs (AMD EPYC), summing to 42 s.", "r²SCAN single point with band energies (10 atoms, 280 k-points, bands at 281 k-points): 17 s on 16 vCPUs (AMD EPYC).", "Together these used 51 vCPU-minutes."]}}